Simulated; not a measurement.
{"formula": "UO", "space_group": "Fm-3m", "property": "relaxed structure and ground state", "method": {"name": "PBEsol", "program": "VASP 6.6.1", "in_general": "The crystal is relaxed with density functional theory in VASP, a plane-wave PAW code, using PBEsol, a GGA functional, with spin. DFT starts from a learned potential's guess (PET-MAD or PET-OMat) where that lies near the starting structure, and from the starting structure too where the guess goes far. A few collinear magnetic orders are tried wherever a moment survives, and the relaxation keeps the starting symmetry unless such an order lowers it. All this is at 0 K, for perfectly ordered crystals, without zero-point energy, spin–orbit coupling, a Hubbard U or long-range dispersion forces. VASP gives the energies, forces and stresses, and our own optimiser moves the atoms and the cell, with the stress corrected for the finite cutoff.", "caveats": ["The moments on uranium are the spins alone, without the orbital moment, which opposes the spin and is usually as large or larger. The real moments on uranium, and their order, may be quite different, and in many such metals they vanish.", "Spin–orbit coupling, which is left out, splits the 5f bands of uranium, and DFT can miss strong correlation in them, so the real states at the Fermi level may be quite different.", "The ground state's runs didn't search the filling of the open d or f shell, so a state of lower energy, perhaps with a gap, may have been missed.", "Rock-salt UO is known only with some C or N in place of O. This is the ideal pure compound."]}, "notes": ["The moments on uranium are the spins alone, without the orbital moment, which opposes the spin and is usually as large or larger. The real moments on uranium, and their order, may be quite different, and in many such metals they vanish.", "Uranium has no stable isotope, so this crystal is radioactive."], "structure": {"cell": {"a": 4.79}, "sites": [["U", "4a", 0, 0, 0], ["O", "4b", 0.5, 0.5, 0.5]], "relaxed_in": "PBEsol", "starting_structure": "a calculated one from the Materials Project", "before_relaxation": {"space_group": "Fm-3m", "cell": {"a": 4.863}, "sites": [["U", "4a", 0, 0, 0], ["O", "4b", 0.5, 0.5, 0.5]]}}, "values": {"volume_Å3_per_atom": 13.74, "density_g_per_cm3": 15.35, "formation_energy_eV_per_atom": -2.264, "band_gap_eV": 0.0, "magnetic_order": "ferromagnetic", "net_spin_moment_μB_per_formula_unit": 1.78, "largest_atomic_spin_moment_μB": 1.39}, "notes_on_the_results": {"notes": ["Relaxed UO: space group Fm-3m, 2 atoms in the primitive cell, 13.74 Å³ per atom, 15.35 g/cm³", "Neighbours: U has 6 O at 2.39 Å [UO₆ octahedron]. O has 6 U at 2.39 Å. The shortest U–U distance is 3.39 Å.", "Formation energy: −2.264 eV per atom, from α-U (space group Cmcm) and O₂ molecules.", "Magnetism: ferromagnetic, with a net moment of 1.78 μB per formula unit (μ₀M = 0.757 T). The pairs that O bridges at over 140° are U–O–U at 4.79 Å (180°). The moments within atomic spheres, whose radii are about 0.4 of each atom's shortest bond and so grow with it, are U 1.39, O −0.03 μB.", "This is the lowest state found from 15 collinear starts. On the structure relaxed from parallel spins, rougher runs with fewer k-points give the states these energies in meV per U, by the share of U–U pairs that are opposed: parallel, 0; 1/4 at 3.39 Å and half at 4.79 Å, +40; half at 3.39 Å and all at 4.79 Å, +49; 1/3 at 3.39 Å and 1/3 at 4.79 Å, +51. With each relaxed and with the full k-points, the best other state lies 13.0 meV per U higher. The list leaves out further states, from +86 up.", "Band gap (PBEsol): none, so it is a metal. The density of states at the Fermi level, averaged over about 0.1 eV, is 1.81 per eV per atom. Its spin polarisation is 72%, in favour of the majority spin. Spin–orbit coupling, which is left out, splits the 5f bands of uranium, and DFT can miss strong correlation in them, so the real states at the Fermi level may be quite different."]}, "run_times": {"this_calculation": ["The learned potential PET-OMat, first guess at the structure, which DFT may not use (2 atoms): 12 s on 4 vCPUs (AMD EPYC).", "VASP, PBEsol single point, 18 runs: from 6 s (2 atoms, 8×8×8 k-mesh, light settings) to 83 s (8 atoms, 432 k-points, spin-polarised) on 16 vCPUs, summing to 7.1 min.", "The learned potential PET-OMat, finite-difference Hessian to precondition DFT's relaxation, 8 runs: from 9 s (2 atoms) to 13 s (8 atoms) on 4 vCPUs (AMD EPYC), summing to 89 s.", "VASP, PBEsol relaxation, 8 runs (spin-polarised): from 39 s (2 atoms, 12×12×12 k-mesh, 3 steps) to 4.0 min (8 atoms, 196 k-points, 5 steps) on 16 vCPUs, summing to 18 min.", "VASP, PBEsol single point with band energies (2 atoms, 16×16×16 k-mesh, bands at 145 k-points, spin-polarised): 25 s on 16 vCPUs (AMD EPYC).", "Together these used 7.0 vCPU-hours."]}}